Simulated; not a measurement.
{"film": "amorphous In–Ga–Zn oxide (In:Ga:Zn = 2:2:1)", "defect": "one added H", "method": "Plane-wave PAW DFT in VASP 6.6.1, with the potentials In_d, Ga_d_GW, Zn, O and H, at 450 eV, in a periodic amorphous cell of about 72 metal atoms, made self-consistent at the one k-point (¼, ¼, ¼). Each run begins with a rough one in PBEsol, which in a charged cell gives a BRMIX warning, as it starts from neutral atoms. Every run is a single point at a structure that r²SCAN relaxed in our DFT code, in a cell that a learned potential had quenched. A defect's structure is a minimum from a search about one site. It needn't be the lowest there, nor its charge the stable one. The cell has one defect for about 100 O, and a uniform background cancels any charge. Its O are matched to the perfect film's by the least movement, which also names any vacant site, and a distance from the defect is from the nearest of that site and its H. r²SCAN and LAK are meta-GGAs, and HSE06 is a screened hybrid. A shift is a core electron's binding energy, as XPS sees it, less its element's mean in the perfect cell. An initial-state shift has no hole, and is that of the depth of r²SCAN's 1s level, for the metals too. A shift with the hole comes from the cost in total energy of taking an electron from one atom's O 1s, In 3d, Ga 2p or Zn 2p shell and out of the cell, while the valence electrons relax, without spin, and the atoms and the other core electrons are held. That cost less the 1s level's depth is set against its mean over eight O, or two atoms of that metal, drawn at random from the perfect cell, and the difference is added to the initial-state shift. A defect's cell is aligned with the perfect one on the levels of the half of the atoms that lie furthest from the defect. The atoms described are any hydroxyl's O, the nearest metal to any H on metal and, where electrons are trapped, the nearby metal or pair of metals whose spheres gain most s electrons in r²SCAN. Beside an H, those must also match the metals that hold the electrons in our DFT code. If that leaves no O or no metal, the most changed one is added, which is that within 4 Å whose 1s level the defect moves most, up or down. In, Ga and Zn count as bonded to O within 2.65, 2.35 and 2.5 Å, and to H within 2.45, 2.2 and 2.25, and H to O within 1.3.", "film's_making": "The film is modelled by 8 cubic, periodic and stoichiometric cells of 168 atoms, with no surface and no hydrogen of their own. A learned potential cooled each from a melt, at 10 K/ps from 1,900 to 700 K, at no pressure. r²SCAN relaxed the cells to zero pressure, though a cube keeps a shear stress of about 1 GPa, and aged them: it put a vacancy (neutral, and +2) or a proton at each O, or a hydride beside each metal atom, relaxed, undid that and relaxed again, and kept any form that was over 0.04 eV lower with no O–O or metal–metal bond. A wider search can still find lower ones. A sputtered or ALD film isn't made so, and its structure may differ.", "known_errors": "An initial-state shift can have the wrong sign beside a defect: in our first 450 or so defects, r²SCAN's hole added 0.4 to 1.0 eV at a hydroxyl, and took 0.3 to 1.0 eV from a metal with trapped electrons, 0.2 ± 0.1 from a hydride's metal and 0.1 ± 0.2 from an O beside a vacancy. Beside a charged defect that was alone, with no free carriers, the shifts would be roughly 0.2 eV higher for each positive charge and lower for each negative one, which can be 100% of them, and that isn't added. The few drawn atoms leave the zero of the shifts with a hole unsure by about 0.04 eV, or 8% of a shift of 0.5 eV. In five defects' cells, a cutoff of 600 eV or four k-points moved r²SCAN's shifts by at most 0.01 eV, or 2% of their mean size. Between gases, such shifts were within about 5% of those of PySCF with all electrons, though each metal had only two or three gases. No larger cell was tried, and no second code has repeated a film.", "lab_check": "Against hydroxyls' measured O 1s shifts in eight crystalline hydroxides and oxyhydroxides, r²SCAN's were 14% (0.16 eV) off on average, mostly too small, which passes our bar of 25%. LAK's and HSE06's were 12% off. In amorphous InGaZnO₄, ZnGa₂O₄ and ZnAl₂O₄, seven separations of O 1s from a metal's line, less the same in that metal's own oxide, were 92% (0.23 eV) off in r²SCAN, which misses that bar, though the sources themselves scatter by 0.1 to 0.3 eV. The shifts of metal–metal bonds in GaSe and InSe had the right sign and were 33% too small, but are too few for a test. No shift at a vacancy or a hydride was checked.", "series": "XPS shifts: added H atoms in amorphous In–Ga–Zn oxide (In:Ga:Zn = 2:2:1)", "cell": {"name": "cell 5, site 84", "atoms_with_no_defect": "In28 Ga28 Zn14 O98", "side_Å": 12.82, "film's_density_g/cm³": 5.88}, "charge": "−1", "hydrogen_is": "H on metal", "atoms_within_4_Å_of_the_defect_or_described_below,_by_their_numbers_in_this_cell,_xyz_in_Å": "H 168: 0.00 0.00 0.00; Zn 58: -1.33 -1.15 0.03; In 13: 0.30 1.10 -1.44; O 101: 0.29 -1.80 1.29; O 141: -1.79 0.23 -1.59; Ga 49: 0.83 -0.39 2.32; O 73: 2.31 0.09 -1.23; O 84: 1.90 0.97 1.67; O 149: 0.22 2.72 -0.15; O 117: -0.53 0.87 2.61; O 116: -0.53 -2.36 -1.75; Ga 34: 2.91 1.09 0.18; O 104: -2.62 -0.98 1.57; O 79: 0.53 -0.32 -3.15; In 10: 1.42 -1.98 -2.12; In 6: 0.53 2.67 1.97; Ga 32: -1.30 -0.72 -3.23; Ga 51: 1.04 -3.39 0.92; Ga 50: -2.16 0.12 2.99; O 142: -2.85 2.62 0.28; Ga 43: -1.38 3.61 -0.34; O 156: -2.54 -2.94 -0.33; In 15: -3.53 1.36 -1.14", "about_this_form": ["This form came from a search for H on metal, which usually isn't the lowest at this charge: in r²SCAN a hydroxyl beside a metal–metal bond is often lower."], "atoms": [{"line": "O 1s of atom 141", "is": "the most changed O within 4 Å", "neighbours_(and_how_many_O_each_metal_has)": "Ga at 1.95 Å (6 O), In at 2.12 Å (5 O), Zn at 2.18 Å (5 O), In at 2.27 Å (5 O)", "from_the_defect_Å": 2.4, "in_the_perfect_film": "Zn at 2.00 Å (4 O), Ga at 2.12 Å (6 O), In at 2.15 Å (5 O), In at 2.17 Å (5 O)", "moved_from_there_Å": 0.4, "initial-state_shift_in_r²SCAN_eV": -0.39, "of_which_the_change_from_the_perfect_film_eV": -0.89, "shift_with_the_hole_eV": {"r²SCAN": -0.55, "LAK": -0.55, "HSE06": -0.58}}, {"line": "Zn 2p of atom 58", "is": "the nearest metal to an H on metal", "neighbours": "O at 2.02, 2.15, 2.18, 2.19 and 2.29 Å; H at 1.76 Å; nearest metal Ga at 3.05 Å", "from_the_defect_Å": 1.76, "in_the_perfect_film": "O at 1.97, 2.00, 2.02 and 2.04 Å; nearest metal Ga at 3.03 Å", "moved_from_there_Å": 0.17, "initial-state_shift_in_r²SCAN_eV": -0.04, "of_which_the_change_from_the_perfect_film_eV": -0.16, "shift_with_the_hole_eV": {"r²SCAN": -0.25, "LAK": -0.26, "HSE06": -0.29}}], "other_atoms_within_4_Å": {"columns": "the atom (and its neighbours), its distance from the defect in Å, its initial-state shift in r²SCAN, and the change in that from the perfect film, in eV", "rows": ["In 13 (5 O and 1 H, was 5 O) 1.83 -0.15 -0.34", "O 101 (Ga2Zn) 2.23 -0.18 -0.75", "Ga 49 (4 O) 2.50 -0.04 -0.19", "O 73 (In2GaZn) 2.62 -0.06 -0.31", "O 84 (InGa2) 2.71 -0.07 -0.05", "O 149 (In2Ga) 2.74 -0.52 -0.28", "O 117 (InGa2) 2.80 -0.15 -0.12", "O 116 (InGa2Zn, was InGa2) 2.98 -0.10 -0.12", "Ga 34 (4 O) 3.11 0.02 -0.05", "O 104 (GaZn2) 3.21 -0.31 -0.12", "O 79 (In2GaZn) 3.21 0.06 -0.09", "In 10 (6 O) 3.23 0.05 -0.09", "In 6 (6 O) 3.36 -0.01 0.01", "Ga 32 (6 O) 3.55 -0.10 -0.16", "Ga 51 (4 O) 3.67 0.04 -0.30", "Ga 50 (4 O) 3.69 -0.24 -0.05", "O 142 (In2Ga) 3.88 -0.18 -0.04", "Ga 43 (5 O) 3.88 -0.34 -0.12", "O 156 (InGaZn2) 3.90 -0.12 -0.21", "In 15 (5 O) 3.95 0.09 -0.27"]}, "initial-state_shifts_in_r²SCAN_of_the_cell's_98_O": {"mean_change_from_the_perfect_film_of_the_11_within_4_Å_eV": -0.27, "greatest_eV": {"here": 0.77, "at_the_same_sites_in_the_perfect_film": 0.89}, "number_over_+0.8_eV": {"here": 0, "at_the_same_sites_in_the_perfect_film": 2}}, "rough_addition_to_the_shifts_beside_the_defect_if_it_were_alone,_with_no_background_or_free_carriers,_as_a_point_charge_in_the_film's_calculated_static_permittivity_eV": -0.21, "mean_seconds_for_one_hole_on_16_vCPUs,_with_the_last_two_starting_from_r²SCAN's_orbitals": {"the start in PBEsol": 325, "r²SCAN": 594, "LAK": 677, "HSE06": 3604}, "run_times": ["r²SCAN ground state, with core levels and field gradients, in VASP, 2 runs (168 to 169 atoms): 591 to 824 s each on 16 vCPUs (AMD EPYC, Intel Xeon).", "single points with a core hole in r²SCAN, then LAK, then HSE06, in VASP, 2 runs (169 atoms): 4,514 to 5,889 s each on 16 vCPUs (AMD EPYC).", "LAK ground state, with core levels and field gradients, in VASP (169 atoms): 450 s on 16 vCPUs (AMD EPYC).", "HSE06 ground state, with core levels and field gradients, in VASP (169 atoms): 3,339 s on 16 vCPUs (AMD EPYC)."]}